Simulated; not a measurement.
{"formula": "NaCrF4", "space_group": "P2_1/c", "property": "relaxed structure and formation energy", "method": {"name": "r²SCAN+U (U = 1 eV on Cr)", "program": "dft", "known_error": "On oxides and halides with a U in our tests, it missed measured formation enthalpies by 0.03 eV per atom and volumes by 1% on average. Its competing phases and elements may have used any of our builds. Put on one zero, their energies agreed within 0.13 meV per atom in nine of ten, but about one magnetic run in fifty ended in another state."}, "notes": ["The hull is built from a list of measured and predicted phases of these elements, in the same method. Most of those were relaxed by a learned potential and then loosely by DFT, which in a few left the potential's cell as it was.", "The energies of the metals with a U, and of O₂, F₂ and Cl₂, each have a shift that is fitted to measured formation enthalpies.", "In our tests on fluorides of Cr and Co, the method favoured the metal's higher valence by about 0.2 eV per metal atom, which bears on the energy above the hull.", "A label such as F1 counts that element's sites, in the structure's order.", "A crystal with this formula and space group has been made, but this one began from another, predicted structure, and needn't have the same arrangement of atoms.", "The formation energy is relative to bcc Na, Cr's fitted energy and F₂'s fitted energy.", "In our tests on five chlorides and bromides, the gap in r²SCAN with a U was up to 1.5 eV too narrow. We have tested no fluoride, whose gap may be several eV too narrow.", "r²SCAN+U can choose the wrong magnetic order, or give one to a crystal that really has none."], "structure": {"cell": {"a": 5.921, "b": 4.831, "c": 5.515, "beta": 108.74}, "sites": [["Na", "2a", 0, 0, 0], ["Cr", "2d", 0.5, 0, 0.5], ["F", "4e", 0.1944, 0.1537, 0.3964], ["F", "4e", 0.3879, 0.7204, 0.6883]], "relaxed_in": "r²SCAN+U (U = 1 eV on Cr)", "before_relaxation": {"source": "a calculated one from the Alexandria database", "space_group": "P2_1/c", "cell": {"a": 5.851, "b": 5.024, "c": 5.539, "beta": 105.75}, "sites": [["Na", "2a", 0, 0, 0], ["Cr", "2d", 0.5, 0, 0.5], ["F", "4e", 0.1922, 0.1537, 0.3944], ["F", "4e", 0.3826, 0.7443, 0.7109]]}}, "values": {"formation_energy_eV_per_atom": -3.064, "energy_above_hull_meV_per_atom": 10, "band_gap_eV": 3.28, "gap_is_direct": true, "least_direct_gap_eV": 3.28, "density_g_per_cm3": 3.36, "volume_Å3_per_atom": 12.45, "magnetic_order": "antiferromagnetic", "kind_of_order_is_decided_in_this_method": true, "net_moment_μB_per_formula_unit": 0.0, "dimensions_of_bonding": 3, "is_polar": false, "nearest_neighbours_Å": {"Cr–F": 1.87, "Na–F": 2.21}, "neighbours": {"Na": "6 F (2 at 2.21, 2 at 2.24 and 2 at 2.44 Å)", "Cr": "6 F (2 at 1.87 and 4 at 1.95 Å) [CrF₆ octahedron, angles 86 to 94°]", "F1": "1 Cr at 1.87 Å and 2 Na at 2.21 and 2.24 Å", "F2": "2 Cr at 1.95 Å (141° apart) and 1 Na at 2.44 Å"}, "shortest_distances_of_other_pairs_Å": {"Na–Cr": 3.33, "Na–Na": 3.67, "Cr–Cr": 3.67}, "lowest_mixture_of_other_formulas": [{"formula": "Na3CrF6", "space_group": "P2_1/c", "share_of_atoms": 0.556, "formation_energy_eV_per_atom": -3.083, "structure_is_from": "the Materials Project"}, {"formula": "CrF3", "space_group": "R-3c", "share_of_atoms": 0.444, "formation_energy_eV_per_atom": -3.044, "structure_is_from": "the Materials Project"}], "energy_above_that_mixture_meV_per_atom": 2}, "notes_on_the_results": {"notes": ["DFT reaches this structure both by itself and after a learned potential has taken the relaxation's first steps. No distortion of lower symmetry was looked for, except any that an order of spins or orbitals brings, so the crystal may be unstable against one.", "Through its 6 F, Na shares edges with 2 Cr, and corners with 4 Na (Na–F–Na 111°) and 4 Cr. Through its 6 F, Cr shares edges with 2 Na, and corners with 4 Na and 4 Cr (Cr–F–Cr 141°).", "The crystal lies 10 meV per atom above another structure of this formula, a measured one (COD 1536792) in space group P2_1/c too but with its atoms arranged differently. That structure has a formation energy of −3.074 eV per atom and 12.3 Å³ per atom, and is listed with 24 atoms in its primitive cell. On its own mesh of k-points, that structure's gap is 3.5 eV in r²SCAN+U (a full calculation may find another magnetic order, and a gap that differs by about 1 eV).", "The relaxed crystal is itself among the listed phases.", "Occupations of the d shells' natural orbitals, out of 1 for each spin, with U = 1 eV on Cr: Cr, majority 0.98, 0.97 × 2, 0.26, 0.21 and minority 0.21, 0.17, 0.10, 0.09, 0.08.", "The band gap is direct, at the zone-boundary point k = (0.5, 0, 0). The valence bands are as high at the zone-boundary point k = (0.5, 0, −0.5), to within 0.01 eV. Here k is in the reciprocal axes of the conventional cell."]}, "run_times": {"relaxation_and_ground_state": ["The learned potential PET-OMat, first guess at the structure, which DFT may not use (12 atoms): 10 s on 4 vCPUs (AMD EPYC).", "r²SCAN+U single point, 15 runs: from 9 s (12 atoms, 36 k-points, light settings) to 29 s (24 atoms, 24 k-points, spin-polarised, light settings) on 4 vCPUs (Intel Xeon), summing to 4.0 min.", "r²SCAN+U single point, 3 runs (spin-polarised): from 7 s (24 atoms, 24 k-points, light settings) to 29 s (12 atoms, 256 k-points) on 16 vCPUs (Intel Xeon), summing to 61 s.", "r²SCAN+U relaxation, 2 runs (12 atoms, spin-polarised): 13 s (36 k-points, 7 steps) and 20 s (60 k-points, 6 steps) on 16 vCPUs (Intel Xeon).", "r²SCAN+U single point with band energies, 2 runs (12 atoms, 256 k-points, spin-polarised): 10 s (bands at 68 k-points) and 35 s (bands at 206 k-points) on 16 vCPUs.", "Together these used 54 vCPU-minutes."]}}